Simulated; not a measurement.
{"formula": "In3CrCl6", "space_group": "R-3c", "property": "a calculation that gave no result", "of": {"calculation": "magnetocrystalline anisotropy", "settings": {"functional": "r2SCAN", "self-consistent": false}}, "method": {"name": "magnetocrystalline anisotropy, for the crystal as relaxed in r²SCAN+U+rVV10 (U = 1 eV on Cr)", "program": "dft"}, "notes": ["The remaining notes are on the crystal's structure and ground state.", "In our tests on five chlorides and bromides, the gap in r²SCAN with a U was up to 1.5 eV too narrow.", "r²SCAN+U+rVV10 can choose the wrong magnetic order, or give one to a crystal that really has none."], "caution": "The crystal's structure or ground state is in some doubt; see the notes after the results.", "structure": {"cell": {"a": 11.913, "c": 13.546}, "sites": [["In", "18e", 0.3761, 0, 0.25], ["Cr", "6b", 0, 0, 0], ["Cl", "36f", 0.0197, 0.17, 0.3972]], "relaxed_in": "r²SCAN+U+rVV10 (U = 1 eV on Cr)", "starting_structure": "a calculated one from the Alexandria database"}, "ground_state": {"method": "r²SCAN+U+rVV10", "program": "dft", "energy_above_hull_meV_per_atom": 52, "magnetic_order": "ferromagnetic", "kind_of_order_is_decided_in_this_method": false}, "notes_on_the_results": {"notes": ["The anisotropy is not settled, since the spins' response to spin–orbit coupling comes out unstable in second variation. Self-consistent runs, which don't need that response, weren't made. An unstable response may be the method's fault, or the calculated collinear order may be no minimum.", "The remaining notes are on the crystal's structure and ground state.", "The magnetic order is undecided, since the lowest states are too close to rank with confidence.", "The gap depends on the order: in r²SCAN+U+rVV10 and on the same k-points, another state, with opposed spins and no net moment, has a gap that is 0.09 eV wider."]}, "run_times": {"this_calculation": ["r²SCAN single point with force-theorem magnetic anisotropy, stopped by an error, 3 runs (20 atoms, 3×3×3 k-mesh, spin-polarised): 28 to 83 s each on 16 vCPUs, summing to 2.8 min.", "r²SCAN single point (20 atoms, 3×3×3 k-mesh, spin-polarised): 48 s on 4 vCPUs (Intel Xeon).", "pymatgen, Ewald sums of magnetic dipoles: 1 s on 4 vCPUs (Intel Xeon).", "Together these used 48 vCPU-minutes."]}}